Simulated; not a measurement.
{"formula": "Y4Mo4O11", "space_group": "Pbam", "property": "magnetic ground state among collinear orders", "method": {"name": "r²SCAN+U (U = 2.7 eV on Mo)", "program": "dft", "known_error": "On oxides and halides with a U in our tests, it told rightly whether a magnet has a net moment or is an antiferromagnet in 158 of 184, missed measured ordered moments by 0.3 μB on average, and gave an order to 10 of 11 that really have none. Its competing phases and elements may have used one too. Put on one zero, their energies agreed within 0.13 meV per atom in nine of ten, but about one magnetic run in fifty ended in another state."}, "notes": ["The moments are spins alone, and a site's is that within a sphere whose radius is about 0.4 of its atom's shortest bond. That holds only a third to three quarters of a 4d or 5d ion's spin.", "A label such as Mo1 counts that element's sites, in the structure's order.", "The gap in r²SCAN+U may be too narrow, but a U on Mo or W can also open a gap in a crystal that is really a metal."], "caution": "Some of these results are doubtful; see the notes after them.", "structure": {"cell": {"a": 10.779, "b": 16.025, "c": 5.792}, "sites": [["Y", "4g", 0.0804, 0.0977, 0], ["Y", "4g", 0.1785, 0.7752, 0], ["Y", "4h", 0.1015, 0.2356, 0.5], ["Y", "4h", 0.1112, 0.9207, 0.5], ["Mo", "4g", 0.0995, 0.4276, 0], ["Mo", "4h", 0.0946, 0.4329, 0.5], ["Mo", "8i", 0.1374, 0.5879, 0.2528], ["O", "4e", 0, 0, 0.2524], ["O", "4g", 0.0469, 0.6589, 0], ["O", "4g", 0.2364, 0.5205, 0], ["O", "4h", 0.0407, 0.6579, 0.5], ["O", "4h", 0.2377, 0.5198, 0.5], ["O", "8i", 0.0349, 0.8269, 0.251], ["O", "8i", 0.1946, 0.3593, 0.2585], ["O", "8i", 0.2271, 0.1748, 0.2375]], "relaxed_in": "r²SCAN+U (U = 2.7 eV on Mo)", "starting_structure": "a measured one from the Crystallography Open Database"}, "values": {"magnetic_order": "antiferromagnetic", "kind_of_order_is_decided_in_this_method": true, "net_moment_μB_per_formula_unit": 0.0, "site_moments_μB": {"Mo1": [1.46, -1.46], "Mo2": [1.32, -1.32], "Mo3": [1.26, -1.26], "O8": [0.03, -0.03]}, "list_of_orders": [{"order": "the ground state's order (spins opposed in all of the Mo3–Mo3 pairs at 2.60 Å, all of the Mo2–Mo2 pairs at 2.76 Å, half of the Mo1–Mo3 pairs at 2.77 Å, all of the Mo1–Mo2 pairs at 2.85 Å and half of the Mo1–Mo3 pairs at 6.30 Å)", "energy_meV_per_magnetic_atom": -142}, {"order": "spins opposed in none of the Mo3–Mo3 pairs at 2.60 Å, all of the Mo2–Mo2 pairs at 2.76 Å, all of the Mo1–Mo3 pairs at 2.77 Å, all of the Mo1–Mo2 pairs at 2.85 Å and all of the Mo1–Mo3 pairs at 6.30 Å (0.6 to 1.2 μB on Mo)", "energy_meV_per_magnetic_atom": -99}, {"order": "spins opposed in none of the Mo3–Mo3 pairs at 2.60 Å, all of the Mo2–Mo2 pairs at 2.76 Å, all of the Mo1–Mo3 pairs at 2.77 Å, all of the Mo1–Mo2 pairs at 2.85 Å and half of the Mo1–Mo3 pairs at 6.30 Å (0.6 to 1.2 μB on Mo)", "energy_meV_per_magnetic_atom": -99}, {"order": "spins opposed in none of the Mo3–Mo3 pairs at 2.60 Å, none of the Mo2–Mo2 pairs at 2.76 Å, none of the Mo1–Mo3 pairs at 2.77 Å, all of the Mo1–Mo2 pairs at 2.85 Å and none of the Mo1–Mo3 pairs at 6.30 Å (0.2 to 0.9 μB on Mo)", "energy_meV_per_magnetic_atom": 0}]}, "ground_state": {"method": "r²SCAN+U", "program": "dft", "energy_above_hull_meV_per_atom": 107}, "notes_on_the_results": {"notes": ["By their coarse meshes of k-points, the list's energies can be several meV off.", "The lowest calculated mixture of competing phases rests on the fitted energy of Mo, with which that metal's compounds are usually off by 0.1 eV for each of its atoms, and seldom by over 0.3. Alloys and other metal-rich compounds of Mo are left out in r²SCAN+U, and one of them might lower the mixture.", "Spins are opposed in all of the Mo3–Mo3 pairs at 2.86 Å and in all of the Mo1–Mo2 pairs at 2.90 Å.", "This is the lowest state found from 26 collinear starts. The list's distances and energies, per Mo, are from rougher runs with fewer k-points, on one structure from earlier in the search, far from the final one. With the two compared states relaxed and with the full k-points, this state lies 180 meV per Mo below the state whose large Mo spins are parallel. The list leaves out further states, from −99 up.", "In its magnetic order, a distortion shifts atoms by up to 0.03 Å, which is averaged out in the structure that is given. Before that averaging, Mo3 has 5 O at 2.02 to 2.13 Å.", "In the relaxed state with parallel spins, an ion's moment is under half of its size here, so that difference isn't a coupling of the spins.", "The electrons with a U may settle in several states, and this is the lowest that a search found in this cell.", "A U works against bonds between atoms of Mo or W, and favours moments in their place: in our tests with r²SCAN, it removed the pairs of MoO₂'s measured structure, and took the real La₂Mo₂O₇ from 9 to 67 meV per atom above the hull. Here such atoms have moments and lie near enough to bond, so those moments, the structure and any gap may be false, and the crystal may seem more stable than it is."]}}